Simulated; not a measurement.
{"formula": "ScPtGa2", "space_group": "Cmcm", "property": "surface energy and work function", "of": {"face": "(0 1 0)", "termination": "Sc, with 2 Ga at 0.44 Å beneath it as cut"}, "method": {"name": "r²SCAN on a slab", "program": "dft", "known_error": "In our r²SCAN tests, work functions were 0.2 eV too low on average and up to 0.7 (37 faces of 16 crystals), and five elements' mean surface energies within 21% of measurement; compounds' are untested."}, "notes": ["The surface stress is rough: in our test on one face of a metal, it went from 0.8 to 1.9 N/m with the mesh and the thickness.", "The cut breaks 28.9 Sc–Ga (3.24 Å), 7.2 Ga–Ga (2.59 Å), 7.2 Sc–Pt (2.80 Å) and 7.2 Sc–Sc (3.66 Å) bonds per nm², for the two new faces together.", "The slab is bare and stoichiometric. A learned potential (PET-OMat) chose its cut and starting positions, from which r²SCAN relaxed it. A reconstruction may have been missed, and no other thickness was tried.", "The values leave out spin–orbit coupling."], "values": {"surface_energy_J_per_m2": 1.41, "work_function_eV": 3.79, "tensile_surface_stress_averaged_over_directions_N_per_m": 0.9, "outer_atoms_move_out_from_slab_middle_A": {"Sc": -0.24}}, "structure": {"cell": {"a": 4.227, "b": 9.757, "c": 6.54}, "sites": [["Sc", "4c", 0, 0.0839, 0.25], ["Pt", "4c", 0, 0.7972, 0.25], ["Ga", "8f", 0, 0.3714, 0.0489]], "relaxed_in": "r²SCAN", "starting_structure": "a calculated one from the Alexandria database", "slab": {"atoms": 24, "thickness_A": 14.6, "surface_cell": {"a": 4.23, "b": 6.54, "gamma": 90.0}}}, "ground_state": {"method": "r²SCAN", "program": "dft", "energy_above_hull_meV_per_atom": 0, "magnetic_order": "none"}, "notes_on_the_results": {"notes": ["Another cut of this face gives 1.41 J/m²."]}, "run_times": {"this_property": ["The learned potential PET-OMat, first guess at the structure, which DFT may not use (8 atoms): 8 s on 4 vCPUs (AMD EPYC).", "The learned potential PET-OMat, screening and relaxations of candidate slabs, 4 runs (at most 112 atoms): from 41 s (1 face) to 3.2 min (13 faces) on 16 vCPUs (AMD EPYC), summing to 5.4 min.", "r²SCAN relaxation in a fixed cell, 4 runs (cell with vacuum): from 19 s (16 atoms, 81 k-points, 5 steps) to 29 s (24 atoms, 45 k-points, 6 steps) on 16 vCPUs, summing to 95 s.", "r²SCAN single point, 7 runs: from 11 s (8 atoms, 1,690 k-points) to 27 s (24 atoms, 117 k-points, cell with vacuum) on 16 vCPUs, summing to 2.2 min.", "Together these used 2.5 vCPU-hours.", "These runs were for 4 cuts of its faces together."]}}